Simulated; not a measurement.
{"formula": "Ba7Cl2F12", "space_group": "P-6", "property": "Pockels effect", "method": {"name": "r²SCAN perturbation theory for χ⁽²⁾, the Raman tensors, the Born charges and the vibrations at Γ, in a clamped cell at 0 K and at low optical frequency", "program": "The DFT code, with our own scripts for combining those by Veithen, Gonze and Ghosez's formula", "known_error": "In our tests on ten bulk crystals with gaps over 1.5 eV in r²SCAN, a main entry was typically 16% from the measured one and 0.6 to 1.3 times it, but three or four times off against films of AlN and GaN, and other entries were rougher."}, "notes": ["r is in Voigt's notation, with x along a and z along c. Symmetry gives the entries that aren't listed, and all change sign in the inverted crystal.", "Each largest value is over all polarisations of the light and directions of the field. The field's sense, which isn't given, is the one that makes r positive, and its parts' signs follow that.", "A field E changes the refractive index n by −n³rE/2.", "The remaining notes are on the crystal's structure and ground state.", "The gap of a halide in r²SCAN is typically 25 to 35% too narrow, by our tests."], "values": {"largest_r_pm_per_V": 0.24, "largest_n3r_pm_per_V": 1.01, "largest_n3r_over_the_permittivity_along_the_field_pm_per_V": 0.11, "of_the_largest_r": {"light_polarised": "along a", "field": "at θ = 90° from z and φ = −31° from x", "electrons_part_pm_per_V": -0.1, "ions_part_pm_per_V": 0.34, "clamped_permittivity_along_the_field": 9.38, "vibrations_that_give_most": [{"frequency_cm-1": 213, "part_pm_per_V": -0.48, "kinetic_energy": "90% on F"}, {"frequency_cm-1": 259, "part_pm_per_V": -0.31, "kinetic_energy": "96% on F"}, {"frequency_cm-1": 112, "part_pm_per_V": 0.31, "kinetic_energy": "64% on F, 25% on Ba and 11% on Cl"}]}, "r_pm_per_V": {"r11": 0.21, "r22": 0.13}, "electrons_parts_pm_per_V": {"r11": -0.09, "r22": -0.05}, "ions_parts_pm_per_V": {"r11": 0.3, "r22": 0.18}, "refractive_indices_for_light_polarised": {"across c": 1.603, "along c": 1.606}}, "structure": {"cell": {"a": 10.638, "c": 4.166}, "sites": [["Ba", "1a", 0, 0, 0], ["Ba", "3j", 0.409, 0.1095, 0], ["Ba", "3k", 0.1128, 0.7112, 0.5], ["Cl", "1c", "1/3", "2/3", 0], ["Cl", "1f", "2/3", "1/3", 0.5], ["F", "3j", 0.1217, 0.2767, 0], ["F", "3j", 0.4314, 0.3688, 0], ["F", "3k", 0.0494, 0.4358, 0.5], ["F", "3k", 0.2159, 0.1179, 0.5]], "relaxed_in": "r²SCAN", "starting_structure": "a calculated one from the Materials Project"}, "ground_state": {"method": "r²SCAN", "program": "dft", "energy_above_hull_meV_per_atom": 2, "magnetic_order": "none"}, "notes_on_the_results": {"notes": ["The electrons' response keeps r²SCAN's own gap, which is about 6.7 eV on its k-mesh, though a mesh can miss the band edges. The cell is clamped, as above its acoustic resonances, so the part that a piezoelectric strain adds is left out.", "An assumed error of 0.06 eV/Å² in the force constants could change the largest r by about 0.05 pm/V.", "The product n³r is largest for about the same light and field as r.", "The ratio of n³r to the clamped permittivity along the field is largest for about the same light and field as r."]}, "run_times": {"this_property": ["r²SCAN DFPT Raman tensors and χ⁽²⁾ with their ground state (21 atoms, 16 k-points, 20-point k-mesh for the density and further k-points of its own for the field's response): 79 s on 16 vCPUs (AMD EPYC).", "r²SCAN DFPT Γ-point phonons, permittivity and Born charges with their ground state (21 atoms, 54 k-points, further k-points of its own for the field's response): 71 s on 16 vCPUs (AMD EPYC).", "Together these used 40 vCPU-minutes."]}}